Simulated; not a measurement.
{"material": "amorphous SiO₂/largely crystalline HfO₂ with an oxide layer of 50% Cs and 50% Nb", "family": "dipole layers between amorphous silica and largely crystalline hafnia", "design": {"dopant": "Cs", "codopant": "Nb", "share": 50}, "added_cations_1e14_per_cm2": {"Cs": 3.63, "Nb": 3.63}, "method": "Learned potentials made this structure. NEP89 quenched the two films, and PET-MAD relaxed them, and then, with every mass set to 25 u, melted the middle of the stack at 5000 K, held it at 3200 K for 4.5 ps, cooled it to 1400 K in 9 ps and then to 100 K, and relaxed it. r²SCAN at 500 eV (PAW, Γ point, dipole correction) then relaxed it for up to 12 steps, towards 0.12 eV/Å. Atoms tagged 0 stayed where the potentials put them, and those tagged 2 moved as one body. The undoped stacks' and crystalline oxides' values were calculated beforehand in the DFT code, with the same PAW files. A threshold shift is the vacuum step of a blank, which is the same stack with a layer of HfO₂, less this stack's.", "check_against_measurements": "This method missed its check: for six elements, differences between mean shifts were 0.32 V off, where 0.25 was allowed and predicting no change gives 0.44. That supports a large change's direction, and not its size. The other quantities are unchecked. No measured shift was compared for Cs. No measured shift was compared for Nb.", "limits": "There is no silicon channel, gate metal or fixed charge, and the layer was put at the interface by hand. The potentials have no explicit long-range electrostatics. PET-MAD's energies favour large dipoles more than r²SCAN's do, so it probably exaggerates differences between layers. The slab's free faces can set its gap. The melt's height is fixed by an assumed volume for each oxide, which the added thickness mostly repeats.", "note": "This is one small glass. Its step scatters from glass to glass by 0.6 to 1.2 V, depending on the layer, so only the mean of many is a prediction. A state's shares are as the DFT code divides it among the atoms, and another division would give other shares.", "zero_of_the_shifts": "The blank only adds HfO₂ to HfO₂, which should shift nothing, yet its vacuum step lies 0.26 ± 0.05 V from that of the stack with no layer, for an unknown cause. So the zero of these shifts is unsure by about that much, and those from the blank were mostly more negative than the measured ones.", "threshold_shift_of_all_cells_V": {"mean": -1.12, "standard_error": 0.103, "cells": 126, "mean_from_the_stack_with_no_layer": -0.86}, "r2SCAN": {"vacuum_step_hafnia_less_silica_eV": 0.331, "slab_gap_eV": 3.696, "highest_filled_state_shares": {"O": 0.96, "Si": 0.0, "Hf": 0.04, "Nb": 0.0, "Cs": 0.0}, "lowest_empty_state_shares": {"O": 0.31, "Si": 0.01, "Hf": 0.03, "Nb": 0.65, "Cs": 0.0}, "threshold_shift_V": -2.275, "largest_force_left_eV_per_angstrom": 0.853, "dopants": {"Cs": {"effective_coordination_number": 6.77, "oxygen_bond_angstrom": 3.131, "share_of_its_oxygens_on_Si": 0.48, "share_of_its_oxygens_on_Hf": 0.34}, "Nb": {"effective_coordination_number": 4.35, "oxygen_bond_angstrom": 1.905, "share_of_its_oxygens_on_Si": 0.18, "share_of_its_oxygens_on_Hf": 0.53}}, "Si_O_Si_bridges": 47, "oxygens_on_one_Si": 3, "O_O_bonds": 0}, "structure_from_the_learned_potentials": {"cell_angstrom": [10.5, 10.5, 30.0], "elements": "O O O O O Si Si O Si Si Si Si O O O O O O Si O O O Si O Si Si O Si Si O O O O O O Si O O O O Si O O O O Si Si Si O O O Si Si Si O O O O O O O Si O O O Si O O Si Si O O Hf Hf O Hf Hf O Hf O O O O O Hf O O O O Hf O O Hf Hf Hf Hf Hf O Hf O O Hf Hf O O O O O O O O Hf O O Hf O Hf O O O O O Hf O O Hf O O O O O Hf O O O O Hf O Hf O O O Hf O Nb Nb Nb O O O O O Nb Cs O O Cs O O O O Cs O Cs", "tags": "11100010101011010011110001001100010111001110101101010011110111000111000021212112221112111112212111112221211122222222222121111112212221112112122211111111111111111111", "positions_angstrom": [[7.373, 0.632, 9.811], [1.361, 8.039, 9.643], [9.871, 8.739, 12.629], [3.056, 2.138, 5.186], [9.836, 2.84, 7.479], [6.588, 8.017, 8.436], [9.527, 7.16, 12.717], [6.633, 6.939, 7.232], [2.525, 9.195, 9.847], [5.746, 5.693, 6.744], [5.635, 3.506, 11.324], [9.728, 3.36, 5.924], [9.443, 9.666, 10.285], [3.226, 1.311, 12.935], [7.892, 8.933, 8.281], [1.978, 10.469, 10.639], [4.562, 0.267, 6.353], [6.863, 2.815, 7.419], [6.588, 6.608, 11.354], [1.787, 2.642, 11.454], [6.912, 2.515, 11.719], [6.566, 7.271, 9.868], [1.737, 2.535, 6.02], [1.404, 1.349, 7.096], [3.181, 6.99, 6.599], [1.859, 6.576, 9.151], [0.522, 5.616, 8.428], [4.098, 9.515, 7.22], [9.463, 10.076, 11.857], [4.022, 9.317, 13.262], [2.936, 9.624, 8.372], [5.341, 8.984, 8.109], [10.031, 4.957, 6.05], [10.49, 0.813, 12.053], [1.696, 6.51, 6.198], [1.125, 1.282, 10.98], [3.761, 8.578, 10.682], [2.752, 7.162, 12.616], [3.284, 7.019, 8.234], [5.412, 4.876, 8.105], [4.504, 0.384, 13.136], [0.398, 1.769, 9.595], [6.299, 5.006, 11.265], [1.871, 3.975, 6.788], [4.332, 3.398, 12.216], [6.883, 3.196, 5.824], [1.886, 5.911, 12.048], [2.749, 2.957, 12.78], [3.531, 8.483, 6.097], [1.835, 2.784, 14.229], [0.426, 2.668, 5.064], [4.01, 8.098, 12.216], [5.512, 3.273, 8.219], [0.095, 1.511, 8.051], [0.259, 6.258, 12.114], [8.126, 6.773, 11.92], [2.229, 5.703, 10.441], [8.13, 10.23, 18.771], [6.562, 4.777, 5.695], [5.45, 0.361, 11.764], [8.019, 0.153, 12.3], [8.507, 10.182, 9.076], [9.449, 0.382, 7.954], [4.343, 6.039, 6.019], [8.344, 2.953, 5.216], [6.908, 0.908, 11.385], [5.402, 2.972, 9.783], [5.443, 7.306, 12.254], [0.892, 5.282, 6.89], [4.426, 1.811, 5.977], [4.299, 2.592, 7.4], [5.72, 2.302, 5.129], [7.495, 1.697, 24.506], [0.597, 0.004, 20.78], [2.242, 0.554, 24.925], [0.523, 5.715, 20.803], [3.994, 1.704, 24.506], [5.985, 2.867, 17.529], [9.141, 8.583, 19.485], [2.239, 5.807, 24.933], [0.492, 2.957, 22.927], [9.242, 8.247, 24.875], [3.85, 3.015, 20.311], [2.065, 2.667, 17.86], [4.618, 1.372, 21.093], [5.747, 0.553, 24.929], [9.975, 1.091, 17.378], [2.361, 6.823, 20.45], [2.08, 4.517, 21.352], [7.588, 3.446, 20.578], [5.088, 6.823, 20.895], [0.49, 5.482, 23.119], [3.99, 6.957, 24.503], [3.748, 8.328, 20.619], [9.243, 9.615, 23.397], [4.128, 2.877, 18.251], [7.121, 6.621, 20.98], [5.306, 9.824, 21.15], [8.887, 5.12, 18.044], [0.198, 4.901, 19.051], [9.24, 5.805, 24.936], [0.492, 1.7, 24.506], [5.744, 9.618, 23.4], [5.935, 4.528, 21.299], [5.742, 5.809, 24.933], [4.447, 0.895, 19.123], [7.449, 5.339, 19.461], [0.538, 1.807, 20.175], [7.495, 0.232, 23.108], [5.742, 2.996, 24.88], [9.243, 2.992, 24.889], [2.241, 9.621, 23.397], [2.239, 8.248, 24.869], [0.491, 8.208, 22.916], [7.493, 6.954, 24.505], [0.491, 0.235, 23.111], [9.242, 4.364, 23.414], [7.502, 2.955, 22.927], [5.738, 8.25, 24.875], [2.448, 9.86, 21.287], [3.993, 8.209, 22.917], [9.11, 7.222, 17.868], [0.116, 2.637, 18.446], [9.322, 6.957, 20.745], [0.477, 9.347, 19.211], [5.989, 9.929, 19.004], [0.015, 3.746, 16.631], [7.497, 8.204, 22.919], [3.991, 5.482, 23.12], [4.053, 4.869, 18.622], [3.996, 0.235, 23.113], [5.742, 4.37, 23.411], [2.244, 2.995, 24.881], [6.461, 1.784, 20.7], [8.627, 3.177, 18.833], [9.238, 4.358, 21.352], [0.49, 6.956, 24.503], [7.798, 1.634, 15.655], [3.883, 5.096, 20.532], [9.241, 0.548, 24.927], [9.334, 9.73, 21.274], [7.494, 5.481, 23.119], [2.239, 4.368, 23.409], [3.994, 2.957, 22.924], [1.874, 3.535, 15.977], [5.869, 2.232, 15.698], [8.46, 7.376, 15.909], [9.088, 9.305, 16.042], [9.36, 6.838, 14.268], [2.304, 4.621, 12.829], [8.109, 5.486, 16.286], [6.158, 3.604, 14.663], [8.326, 0.292, 16.864], [9.073, 3.598, 14.006], [3.842, 2.689, 16.153], [4.425, 8.69, 18.818], [4.894, 5.983, 15.898], [6.334, 0.048, 17.122], [6.844, 7.888, 15.603], [7.086, 8.191, 19.806], [2.259, 5.211, 15.856], [2.456, 10.037, 16.779], [5.308, 0.799, 14.45], [9.098, 4.224, 10.105]]}, "structure_after_r2SCAN": {"cell_angstrom": [10.5, 10.5, 30.0], "elements": "O O O O O Si Si O Si Si Si Si O O O O O O Si O O O Si O Si Si O Si Si O O O O O O Si O O O O Si O O O O Si Si Si O O O Si Si Si O O O O O O O Si O O O Si O O Si Si O O Hf Hf O Hf Hf O Hf O O O O O Hf O O O O Hf O O Hf Hf Hf Hf Hf O Hf O O Hf Hf O O O O O O O O Hf O O Hf O Hf O O O O O Hf O O Hf O O O O O Hf O O O O Hf O Hf O O O Hf O Nb Nb Nb O O O O O Nb Cs O O Cs O O O O Cs O Cs", "tags": "11100010101011010011110001001100010111001110101101010011110111000111000021212112221112111112212111112221211122222222222121111112212221112112122211111111111111111111", "positions_angstrom": [[7.452, 0.626, 9.804], [1.392, 8.003, 9.659], [9.907, 8.672, 12.664], [3.056, 2.138, 5.186], [9.836, 2.84, 7.479], [6.588, 8.017, 8.436], [9.587, 7.08, 12.712], [6.633, 6.939, 7.232], [2.581, 9.136, 9.849], [5.746, 5.693, 6.744], [5.72, 3.494, 11.3], [9.728, 3.36, 5.924], [9.488, 9.604, 10.281], [3.532, 1.297, 12.867], [7.892, 8.933, 8.281], [2.074, 10.403, 10.663], [4.562, 0.267, 6.353], [6.863, 2.815, 7.419], [6.665, 6.572, 11.322], [1.91, 2.526, 11.509], [6.947, 2.462, 11.69], [6.58, 7.27, 9.858], [1.737, 2.535, 6.02], [1.404, 1.349, 7.096], [3.181, 6.99, 6.599], [1.878, 6.543, 9.155], [0.522, 5.616, 8.428], [4.098, 9.515, 7.22], [9.537, 10.003, 11.862], [4.091, 9.233, 13.225], [2.936, 9.624, 8.372], [5.341, 8.984, 8.109], [10.031, 4.957, 6.05], [10.586, 0.725, 12.04], [1.696, 6.51, 6.198], [1.219, 1.212, 10.98], [3.82, 8.482, 10.651], [2.817, 7.069, 12.588], [3.284, 7.019, 8.234], [5.412, 4.876, 8.105], [4.697, 0.259, 13.122], [0.479, 1.715, 9.593], [6.43, 4.966, 11.184], [1.871, 3.975, 6.788], [4.433, 3.513, 12.221], [6.883, 3.196, 5.824], [1.93, 5.84, 12.012], [2.935, 2.913, 12.788], [3.531, 8.483, 6.097], [2.32, 2.732, 14.335], [0.426, 2.668, 5.064], [4.071, 8.007, 12.192], [5.512, 3.273, 8.219], [0.095, 1.511, 8.051], [0.32, 6.248, 12.012], [8.196, 6.768, 11.863], [2.299, 5.639, 10.403], [8.948, 9.618, 18.724], [6.562, 4.777, 5.695], [5.586, 0.197, 11.713], [8.118, 0.136, 12.297], [8.551, 10.148, 9.085], [9.449, 0.382, 7.954], [4.343, 6.039, 6.019], [8.344, 2.953, 5.216], [6.997, 0.858, 11.376], [5.398, 2.953, 9.777], [5.504, 7.217, 12.239], [0.892, 5.282, 6.89], [4.426, 1.811, 5.977], [4.299, 2.592, 7.4], [5.72, 2.302, 5.129], [8.396, 1.075, 24.589], [1.484, -0.573, 20.89], [3.143, -0.068, 25.009], [1.414, 5.143, 20.924], [4.896, 1.082, 24.589], [6.66, 2.337, 17.473], [10.006, 8.053, 19.559], [3.14, 5.185, 25.017], [1.393, 2.335, 23.01], [10.143, 7.625, 24.958], [4.738, 2.437, 20.386], [2.809, 2.1, 17.914], [5.505, 0.784, 21.16], [6.648, -0.069, 25.012], [10.671, 0.63, 17.327], [3.253, 6.241, 20.546], [2.979, 3.93, 21.444], [8.473, 2.878, 20.663], [5.995, 6.225, 20.964], [1.391, 4.86, 23.202], [4.891, 6.335, 24.586], [4.65, 7.718, 20.713], [10.144, 8.993, 23.48], [4.847, 2.294, 18.327], [8.042, 6.041, 21.048], [6.184, 9.243, 21.193], [9.832, 4.579, 18.102], [1.082, 4.311, 19.199], [10.141, 5.183, 25.019], [1.392, 1.078, 24.59], [6.645, 8.996, 23.484], [6.818, 3.922, 21.382], [6.643, 5.187, 25.016], [5.267, 0.325, 19.197], [8.364, 4.768, 19.548], [1.29, 1.21, 20.257], [8.396, -0.39, 23.191], [6.643, 2.374, 24.964], [10.144, 2.37, 24.972], [3.142, 8.999, 23.48], [3.14, 7.626, 24.952], [1.392, 7.586, 23.0], [8.394, 6.332, 24.589], [1.392, -0.387, 23.194], [10.143, 3.742, 23.497], [8.403, 2.333, 23.01], [6.639, 7.628, 24.958], [3.337, 9.257, 21.369], [4.894, 7.587, 23.0], [10.067, 6.694, 17.915], [0.889, 2.03, 18.534], [10.229, 6.411, 20.793], [1.337, 8.829, 19.281], [6.82, 9.339, 19.047], [0.736, 3.37, 16.838], [8.398, 7.582, 23.002], [4.892, 4.86, 23.203], [4.822, 4.281, 18.71], [4.897, -0.387, 23.196], [6.643, 3.748, 23.494], [3.145, 2.373, 24.964], [7.342, 1.198, 20.736], [9.448, 2.624, 18.894], [10.118, 3.781, 21.443], [1.391, 6.334, 24.586], [8.416, 1.068, 15.547], [4.773, 4.508, 20.631], [10.142, -0.073, 25.01], [10.215, 9.158, 21.344], [8.395, 4.859, 23.203], [3.14, 3.746, 23.493], [4.895, 2.335, 23.007], [2.632, 3.24, 16.141], [6.559, 1.762, 15.658], [9.107, 6.914, 16.14], [9.802, 8.819, 15.998], [9.432, 6.586, 14.206], [2.239, 4.526, 12.797], [8.924, 4.998, 16.384], [6.862, 3.163, 14.666], [9.038, -0.212, 16.841], [9.779, 3.251, 14.163], [4.497, 2.448, 16.177], [5.283, 8.084, 18.889], [5.688, 5.406, 16.173], [7.077, -0.386, 17.191], [7.48, 7.462, 16.428], [7.973, 7.621, 19.887], [2.943, 4.942, 16.112], [3.142, 9.14, 16.907], [5.613, 0.525, 14.403], [9.295, 4.143, 10.335]]}, "run_times": ["melt and quench of 2 cells with the learned potential PET-MAD, 64 runs (164 atoms): 2,175 to 7,073 s each on 4 vCPUs (AMD EPYC, Intel Xeon).", "r²SCAN relaxation, 127 runs (164 atoms): 113 to 1,420 s each on 16 vCPUs (AMD EPYC, Intel Xeon).", "HSE06 single point, 4 runs (164 atoms): 481 to 994 s each on 16 vCPUs (AMD EPYC, Intel Xeon)."]}